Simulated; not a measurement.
{"formula": "Cd3Te2Se", "space_group": "Cc", "property": "point defect", "of": {"defect": "Te on Cd's site", "site": ["Cd", "4a", 0.0038, 0.2404, 0.5182]}, "method": {"name": "HSE06 supercell at one k-point, with the atoms held where r²SCAN+rVV10 left them after a search in PBEsol, and corrected for its size", "program": "VASP 6.6.1, with our DFT code for the band gap and the permittivities, and pydefect 0.10.1 for the correction"}, "notes": ["Only the nearest neighbours are listed, so longer bonds may be left out.", "The remaining notes are on the crystal's structure and ground state.", "Without spin–orbit coupling, a narrow gap in r²SCAN+rVV10 of a compound of Sb, Te, Hg or Tl can be too wide as well as too narrow.", "With spin–orbit coupling a gap in r²SCAN+rVV10 is usually too narrow, so it needn't be nearer the real one than the gap without."], "caution": "Some of these results are doubtful; see the notes after them.", "values": {"host_band_gap_eV": 1.47, "stable_charges": [2, 1, 0, -2], "further_charges_may_be_stable": true, "transition_levels": [{"charges": "+2/+1", "above_valence_band_eV": 0.2, "below_conduction_band_eV": 1.27}, {"charges": "+1/0", "above_valence_band_eV": 0.62, "below_conduction_band_eV": 0.85}, {"charges": "0/-2", "above_valence_band_eV": 1.47, "below_conduction_band_eV": 0.0}]}, "structure": {"cell": {"a": 7.808, "b": 13.531, "c": 7.801, "beta": 109.37}, "sites": [["Cd", "4a", 0, 0.0756, 0], ["Cd", "4a", 0.0038, 0.2404, 0.5182], ["Cd", "4a", 0.0236, 0.4164, 0.0196], ["Te", "4a", 0.3831, 0.0846, 0.1373], ["Te", "4a", 0.3844, 0.2533, 0.6368], ["Se", "4a", 0.3839, 0.42, 0.138]], "relaxed_in": "r²SCAN+rVV10", "starting_structure": "a calculated one from the Alexandria database"}, "ground_state": {"method": "r²SCAN+rVV10", "program": "our DFT code", "energy_above_hull_meV_per_atom": 7, "magnetic_order": "none"}, "notes_on_the_results": {"notes": ["Charges from +4 to −2 were calculated, in a supercell of 48 atoms whose images lie 11.9 Å apart. There, at one mean-value k-point, away from Γ, VASP relaxed 31 defect structures with PBEsol, and then, with r²SCAN+rVV10, the best at each charge that the defect held. A relaxation stops, often at its first step in the second functional, once it is predicted to gain under 4 meV more in the first or 8 meV in the second, and that gain is counted. One that runs out of steps may have up to 50 meV left. The size correction (after Kumagai and Oba) uses a static permittivity of 10.4. Of three sites it is on the one that is lowest at a charge of +4, by 0.00 and 0.19 eV in PBEsol. Its other charges were started only there, and on another site its levels may differ.", "VASP then ran HSE06 on five of the defect's structures and on the perfect cell, with the atoms held. Those are the states that were stable in r²SCAN or might become so, and the hybrid hasn't tested any other charge. The valence-band top is the perfect cell's highest level, moved by r²SCAN's step from its k-point to the true top, and the gap of 1.5 eV is HSE06's by our DFT code. These values leave out spin–orbit coupling, which narrows the ground state's gap by 0.21 eV.", "As the Fermi level rises through the gap, the defect's charge goes from +2 to +1, then 0, then −2. (+2/+1) lies 0.20 eV above the valence-band top and 1.27 eV below the conduction-band bottom. (+1/0) lies 0.62 eV above the valence-band top and 0.85 eV below the conduction-band bottom. (0/−2) lies 1.47 eV above the valence-band top and 0.00 eV below the conduction-band bottom. It takes more than one electron at once, but there the charge −1 lies 0.01 eV higher, so near that a negative U isn't shown.", "Counting from the valence-band top, the study from r²SCAN+rVV10's energies, in the same gap, has (+2/+1) at 0.13 eV; (+1/0) at 0.63 eV; (0/−1) at 1.29 eV; (−1/−2) at 1.39 eV.", "At a charge of +2, it has 1 Se at 2.82 Å and 3 Te at 2.91 to 2.94 Å, where Cd had 1 Se at 2.65 Å and 3 Te at 2.81 Å. At a charge of +1, with one unpaired electron and 84% of the atoms' spin on two Te, it has 1 Se at 2.80 Å and 3 Te at 2.89 to 3.37 Å, where Cd had 1 Se at 2.65 Å and 3 Te at 2.81 Å, and lies 0.7 Å off the site. At a charge of 0, it has 1 Se at 2.83 Å, 3 Te at 2.89 to 3.62 Å and 1 Cd at 3.45 Å, where Cd had 1 Se at 2.65 Å and 3 Te at 2.81 Å, and lies 1.0 Å off the site. At a charge of −2, it has 1 Se at 2.67 Å, 2 Cd at 2.80 to 2.93 Å and 1 Te at 3.25 Å, where Cd had 1 Se at 2.65 Å and 3 Te at 2.81 Å (of which 2 Te are now 3.79 Å away), and lies 1.8 Å off the site, and one Se atom has moved 1.5 Å away from the defect's site.", "That near the valence-band top, and at so high a charge, (+2/+1) may not lie in the gap at all, given the error of the correction for the cell's size. That near the conduction-band bottom, and at so high a charge, (0/−2) may not lie in the gap at all, given the error of the correction for the cell's size."], "on_the_method": {"known_error": "This sort of defect wasn't checked systematically, but donors' levels deeper than 0.1 eV were 0.3 eV from measured ones on average, and anion vacancies' 0.5 eV."}}, "run_times": {"this_property": ["Our DFT code, r²SCAN single point, 2 runs (12 atoms): 49 s (3×3×3 k-mesh) and 52 s (108 k-points) on 4 vCPUs.", "Our DFT code, r²SCAN single point with band energies, 2 runs (12 atoms, 3×3×3 k-mesh): 15 s (bands at 5 k-points) and 65 s (bands at 80 k-points) on 4 vCPUs.", "Our DFT code, HSE06 single point (12 atoms, 36 k-points): 3.1 min on 16 vCPUs (AMD EPYC).", "Our DFT code, r²SCAN single point with band energies (12 atoms, 60 k-points, bands at 4 k-points): 60 s on 4 vCPUs (Intel Xeon Platinum 8259CL).", "Our DFT code, r²SCAN DFPT Γ-point phonons, permittivity and Born charges with their ground state (12 atoms, 4×4×4 k-mesh, 6×6×6 k-mesh for the density and further k-points of its own for the field's response): 17 s on one H100 GPU.", "pydefect, finite-size charge corrections, 33 runs: 2 to 3 s each on 4 vCPUs, summing to 69 s.", "Its runs, timed or not, include those on the perfect crystal, and the semilocal search for the defect's structures."]}}